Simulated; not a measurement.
{"title": "Ga dissolved in IrO₂", "series": ["Ga in conducting borides, oxides and phosphides, between the sites", "Ga in conducting borides, oxides and phosphides, on a metal's site", "Ga in conducting borides, oxides and phosphides, on a non-metal's site", "Guests in IrO₂, between the sites", "Guests in IrO₂, on the Ir site", "Guests in IrO₂, on the O site"], "method": "Plane-wave PAW DFT in our DFT code, in a neutral periodic cell of the ideal crystal, of fixed size, at 0 K, with no zero-point energy or spin–orbit coupling. The learned potentials PET-MAD-S 1.6 and PET-OMat-S 1.0 proposed starting structures, and give none of the values. r²SCAN relaxed them with quicker settings: a 2×2×2 k-mesh, a smearing of 0.2 eV, coarser grids, larger cores for a host's late metals, and plane waves that fade out around 390 eV. r²SCAN's energies are single points at those structures, on a 5×5×5 mesh (interpolated from a coarser one) with that cutoff at 570 eV and a search for lower electronic and magnetic states, and are extrapolated from a smearing of 0.1 eV to none. PBEsol, RPBE and optB86b-vdW gave single points on the coarse mesh, with spin only where r²SCAN has moments and with those structures stretched to each one's own lattice, and take r²SCAN's correction for the mesh.", "definitions": "A solution energy is that of putting one guest atom in the crystal, and is positive where that costs energy. The guest comes from orthorhombic (α) Ga. A removed host atom goes to a reservoir at either of two limits. Each is where the host meets that pure element (face-centred cubic Ir; O₂ gas) or, if that comes first, where the other element's vacancies cost nothing. Each method has its own limits, which are named as in r²SCAN. These are outer bounds, which ignore antisites, the host's other compounds and any that the guest would form. A relaxation volume is by how much the defect would swell the crystal at a fixed shape (which the bulk modulus also assumes), from the cell's pressure. The strain energy is roughly what that swelling would take off the solution energy, and hasn't been taken off. A route's highest saddle includes the making of any vacancy, and so is its activation energy in equilibrium, along its easiest direction. Routes and sites that aren't listed aren't compared, and may be lower.", "known_errors": "These solution energies haven't been checked against measurements. Interstitials' barriers in compounds haven't been checked against measurements. In compounds, activation energies were on average 51% off the measured ones, and 9 of 10 were too high. That misses our mark for the values. In tests, a final mesh 1.6 times as dense moved 9 solution energies by 0.03 eV on average (0.9% of their size, and 0.06 eV at most). Cells of twice the size moved 15 solution energies by 0.05 eV on average (1.4% of their size, and 0.19 eV at most). VASP in our DFT code's place moved 9 solution energies by 0.01 eV on average (0.3% of their size, and 0.03 eV at most).", "doubts": ["Some of these results are doubtful; see the notes after them."], "host": {"name": "IrO₂", "structure": "rutile", "space_group": "P4_2/mnm (136)", "r²SCAN lattice constants, Å": [4.488, 4.488, 3.161], "r²SCAN bulk modulus, GPa": 305, "supercell": "144 sites, at least 12.69 Å from their images", "formation energy, eV per atom": {"r²SCAN": -0.95, "PBEsol": -0.88, "RPBE": -0.61, "optB86b-vdW": -0.95}, "r²SCAN mean Bader charges, e": {"Ir": 1.86, "O": -0.93}, "r²SCAN chemical potentials, in eV from the pure elements'": {"Ir-rich": {"Ir": 0.0, "O": -1.43}, "O-rich": {"Ir": -2.86, "O": 0.0}}}, "sites": {"on the Ir site": {"solution energy, eV": {"against pure Ir": {"r²SCAN": -2.66, "PBEsol": -2.65, "RPBE": -2.59, "optB86b-vdW": -2.62}, "Ir-rich": {"r²SCAN": -2.66, "PBEsol": -2.65, "RPBE": -2.59, "optB86b-vdW": -2.62}, "O-rich": {"r²SCAN": -5.52, "PBEsol": -5.3, "RPBE": -4.42, "optB86b-vdW": -5.46}}, "agreement": "r²SCAN, PBEsol, RPBE and optB86b-vdW put its value against pure Ir from -2.66 to -2.59 eV, a spread of 3% of r²SCAN's value.", "in r²SCAN": {"guest's nearest atoms' distances, Å": {"O": [1.96, 1.96, 1.98, 1.98, 1.98, 1.98]}, "guest's Bader charge, e": 2.04, "guest's Bader volume, Å³": 7.1, "guest's moment, μB": 0.0, "relaxation volume, Å³": -2.1, "those distances in the perfect crystal, Å": {"O": [1.96, 1.96, 1.99, 1.99, 1.99, 1.99]}, "guest's distance from the site, Å": 0.0, "largest move of a host atom, Å": 0.04, "strain energy of the fixed cell, eV": 0.0, "atoms around the guest (x y z from it, Å)": "O 1.39 1.39 0.00; O -1.39 -1.39 0.00; O -0.86 0.86 -1.56; O 0.86 -0.86 1.56; O -0.86 0.86 1.56; O 0.86 -0.86 -1.56; Ir 0.00 0.00 -3.13; Ir 0.00 0.00 3.13; O -3.10 1.39 0.00; O 3.10 -1.39 0.00; O -1.39 3.10 0.00; O 1.39 -3.10 0.00"}}, "on the O site": {"solution energy, eV": {"against pure O": {"r²SCAN": 4.15, "PBEsol": 4.44, "RPBE": 3.77, "optB86b-vdW": 4.41}, "Ir-rich": {"r²SCAN": 2.72, "PBEsol": 3.12, "RPBE": 2.85, "optB86b-vdW": 2.99}, "O-rich": {"r²SCAN": 4.15, "PBEsol": 4.44, "RPBE": 3.77, "optB86b-vdW": 4.41}}, "agreement": "r²SCAN, PBEsol, RPBE and optB86b-vdW put its value against pure O from 3.77 to 4.44 eV, a spread of 16% of r²SCAN's value.", "in r²SCAN": {"guest's nearest atoms' distances, Å": {"O": [1.9, 2.07, 2.13], "Ir": [2.33, 2.39]}, "guest's Bader charge, e": 1.31, "guest's Bader volume, Å³": 9.1, "guest's moment, μB": 0.0, "relaxation volume, Å³": 8.8, "those distances in the perfect crystal, Å": {"Ir": [1.96, 1.99, 1.99], "O": [2.43]}, "guest's distance from the site, Å": 1.33, "largest move of a host atom, Å": 0.16, "strain energy of the fixed cell, eV": 0.05, "atoms around the guest (x y z from it, Å)": "O 0.92 -1.64 0.29; O 1.53 0.56 -1.28; O -1.25 -1.15 -1.28; Ir -2.28 -0.31 0.34; Ir 0.09 2.04 -1.26; O 1.57 0.56 1.86; Ir 2.51 -0.31 0.30; Ir 0.09 1.91 1.77; O -1.36 -1.23 1.90; Ir 0.11 -2.63 -1.32; O 0.97 2.86 0.28; O -0.77 1.11 -2.85; Ir 0.08 -2.59 1.89; O -3.03 0.56 -1.29; O 0.97 -1.73 -2.88"}}, "added, as an interstitial": {"solution energy, eV": {"r²SCAN": 1.84, "PBEsol": 2.45, "RPBE": 2.25, "optB86b-vdW": 2.31}, "agreement": "r²SCAN, PBEsol, RPBE and optB86b-vdW put it from 1.84 to 2.45 eV, a spread of 33% of r²SCAN's value.", "in r²SCAN": {"form": "The guest lies off the sites, 1.81 Å from the nearest.", "guest's nearest atoms' distances, Å": {"O": [1.88, 1.88, 1.88, 1.88]}, "guest's Bader charge, e": 1.85, "guest's Bader volume, Å³": 7.1, "guest's moment, μB": 0.0, "relaxation volume, Å³": 14.3, "atoms around the guest (x y z from it, Å)": "O 0.91 1.43 -0.81; O 1.42 -0.91 0.82; O -0.91 -1.43 -0.81; O -1.42 0.91 0.82; Ir -2.39 0.03 -0.83; Ir 2.40 -0.03 -0.83; Ir 0.03 2.39 0.84; Ir -0.03 -2.40 0.84; O -1.42 0.88 -2.38; O 1.42 -0.88 -2.38; O -0.88 -1.43 2.39; O 0.88 1.43 2.39; Ir -0.02 2.28 -2.40; Ir 0.02 -2.28 -2.40; Ir -2.28 -0.02 2.40; Ir 2.28 0.02 2.40; O -0.84 3.16 -0.79; O -3.16 -0.85 0.80; O 0.85 -3.16 -0.79; O 3.16 0.84 0.80", "strain energy of the fixed cell, eV": 0.13}}}, "compared": {"Ir-rich": {"lowest of these sites": {"r²SCAN": "Ir site", "PBEsol": "Ir site", "RPBE": "Ir site", "optB86b-vdW": "Ir site"}, "each route's highest saddle over the guest on its lowest site, eV": {"as an interstitial": {"r²SCAN": 4.8, "PBEsol": 5.37, "RPBE": 5.14, "optB86b-vdW": 5.21}, "by Ir vacancies": {"r²SCAN": 8.27, "PBEsol": 7.33, "RPBE": 5.97, "optB86b-vdW": 7.29}}, "lowest of these routes": {"r²SCAN": "as an interstitial", "PBEsol": "as an interstitial", "RPBE": "as an interstitial", "optB86b-vdW": "as an interstitial"}}, "O-rich": {"lowest of these sites": {"r²SCAN": "Ir site", "PBEsol": "Ir site", "RPBE": "Ir site", "optB86b-vdW": "Ir site"}, "each route's highest saddle over the guest on its lowest site, eV": {"as an interstitial": {"r²SCAN": 7.66, "PBEsol": 8.03, "RPBE": 6.96, "optB86b-vdW": 8.05}, "by Ir vacancies": {"r²SCAN": 5.42, "PBEsol": 4.68, "RPBE": 4.14, "optB86b-vdW": 4.46}}, "lowest of these routes": {"r²SCAN": "by Ir vacancies", "PBEsol": "by Ir vacancies", "RPBE": "by Ir vacancies", "optB86b-vdW": "by Ir vacancies"}}}, "notes_on_the_results": {"doubts": ["The route by Ir vacancies has doubts, which its own record lists."]}, "run_times": ["r²SCAN relaxation of the perfect supercell, in our DFT code (144 atoms): 59 s on 16 vCPUs (AMD EPYC).", "r²SCAN single points at the full cutoff, on the fine mesh with a search for lower electronic states, and on the coarse mesh, in our DFT code (144 atoms): 539 s on 32 vCPUs (AMD EPYC).", "single points in PBEsol, RPBE, optB86b-vdW, in our DFT code (144 atoms): 159 s on 8 vCPUs (AMD EPYC).", "relaxations of a reference crystal or molecule in each functional, in our DFT code, 8 runs (1 to 8 atoms): 8 to 117 s each on 8 vCPUs (AMD EPYC, AMD EPYC 9755).", "a search for single sites' forms with the learned potential PET-MAD-S 1.6, which only proposes structures, 2 runs (144 atoms): 156 to 161 s each on 4 vCPUs (AMD EPYC).", "r²SCAN relaxations of one site, in our DFT code, 2 runs (144 atoms): 93 to 109 s each on 8 vCPUs (AMD EPYC 9755).", "r²SCAN single points at the full cutoff, on the fine mesh with a search for lower electronic states, and on the coarse mesh, in our DFT code, 5 runs (144 to 145 atoms): 49 to 59 s each on one H100.", "single points in PBEsol, RPBE, optB86b-vdW, in our DFT code, 3 runs (144 to 145 atoms): 11 to 22 s each on one H100.", "a search for forms and paths with the learned potential PET-MAD-S 1.6, which only proposes structures (145 atoms): 799 s on 8 vCPUs (AMD EPYC).", "a stretch of the search for the lowest path, which is many r²SCAN relaxations and elastic bands, in our DFT code (145 atoms): 237 s on one H100."]}